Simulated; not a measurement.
{"title": "Electromigration: the electrons' wind on dissolved V as it jumps into a vacancy of Ir", "method": "Plane-wave PAW DFT, at 570 eV with a Fermi–Dirac smearing of 0.1 eV and no spin–orbit coupling, in a cell of 64 sites at the cold lattice. r²SCAN relaxed this named jump's ends, from shaken starts, and its path, by a nudged elastic band of five images, and searched its start and top for lower electronic states. Other routes through the crystal weren't searched here. On a spline through that band, and with no further relaxation, 17 images (half of them by symmetry) gave self-consistent Hamiltonians on 5×5×5 k-points, which the program projected on s, p and d orbitals on 2×2×2. The highest energy is that of a parabola through the top three. The wind is from our own script, and not from that program. It sets each Hamiltonian into the infinite crystal, solves for the scattered waves at the Fermi level (broadened by 0.06 eV) to all orders, fills them as a current would with one relaxation time for all, in both spins, and sums their work on the atom and its yielding neighbours. Between images it interpolates the Hamiltonians by a cubic, and takes more points of that wherever the force peaks. PBEsol and RPBE take the same path, scaled to each one's own volume of the crystal, and start from the same spin state. In r²SCAN we ran the images again and followed the atom's d shell. A search for lower states, which alone had fewer k-points, gave a further start at the first image and the middle one. Wherever an orbital's filling changed by over 0.2 between two images, or the shell's moment by over 0.5 μB, each one's state started a run at the other, and images were added between them unless both states lasted. The lowest state found is taken at each place, to within 2 meV. Each state has its own cubic, and a switch runs along a straight line between two Hamiltonians. This is a jump in the bulk, whereas atoms in a thin line mostly move along its boundaries and faces.", "our tests": "From cells of 64 sites to ones of 108 or 125, r²SCAN's K changed by 1 to 11% for the own atoms of Al, Cu and Mo, by 9 µΩ·cm (over half of a value near zero) for Rh's, and by 40% for Ni in NiAl. From about 100 sites to twice as many, it changed by 7% for that jump and by 4% for one of Al in CuAl2. Twice as many images changed it by 2% or less for Mn in Cu and Nb in Al3Nb, by 3 and 12 µΩ·cm (17% and nearly all, of values near zero) for Ir in IrAl and Rh in RhSi, and by 6 to 48% for Co in Cu, Rh, Ir, W and Co2Si, whose electronic state seems to switch on the way. A band of 11 images changed it by at most 5% in five crooked jumps, and twice the broadening raised Mo's by 11%. On unrelaxed jumps in PBEsol, a rough second route through the program's own linear response gave the force at the top within about 15% in Cu and Al and 35% in Mo. The single relaxation time is untested, and matters most where electrons and holes nearly cancel.", "lab check": "This method missed its lab check. Against 14 firmly measured effective charges times resistivities, nearly all in noble or simple metals, the main method had the wrong sign in 1 (sodium, whose cold cell distorted), and erred by a factor of 1.7 on average, with a wrong sign counted as tenfold. Against 14 less certain ones it had the wrong sign in 4, and the factor was 3.3. In transition metals its sign was wrong in 3 of 4. Most measurements include the direct force, and laboratories differ severalfold. We found none for Ru, Mo, Rh, Ir, W or a compound.", "host": {"formula": "Ir", "structure": "fcc", "space group": "Fm-3m (225)", "a, b and c in r²SCAN, Å": [3.846, 3.846, 3.846]}, "jump": {"sites": "from the Ir site to another", "length, Å": 2.72, "in units of a, b and c": [0.0, 0.5, 0.5]}, "result": {"about": "K is the current's work over the whole jump, divided by the jump's length, the charge e and the current density. It's negative where the atom is pushed along the electrons' flow, towards the anode, and K over the metal's resistivity is the wind's part of this jump's effective charge Z*. The field's direct force isn't in it. An element's measured Z* combines all the jumps that carry it through the crystal, and a solute's also has the flow of vacancies around it.", "the wind's coefficient K, in µΩ·cm, for a current along the jump": {"r²SCAN": 141, "PBEsol": 151, "RPBE": 154}, "K with the Fermi level 0.05 eV lower and higher, in r²SCAN": [140, 142], "direction": "As calculated, with the current along the jump, the wind pushes it against the electrons' flow in each method, and their range is 9% of their mean. K's real sign may be the opposite, since this method often had the wrong sign against the few, uncertain measurements in transition metals. This record's doubts may reach the sign too.", "the size of its mean force at 10 MA/cm², in r²SCAN, eV/µm": 0.14, "the highest energy over the start, with no current, eV": {"r²SCAN": 2.01, "PBEsol": 2.17, "RPBE": 1.97}, "rates": {"about": "The common logarithm of (kT/h) exp(−E/kT), per second, for this jump once the vacancy is there, with the highest energy as E. The prefactor is assumed, so it may be a power of ten or two off. In our tests, larger cells changed such barriers by up to 7%, or by up to about 2.5 powers of ten at 105 °C.", "105 °C": {"r²SCAN": -13.9, "PBEsol": -16.0, "RPBE": -13.4}, "400 °C": {"r²SCAN": -1.9, "PBEsol": -3.1, "RPBE": -1.6}}}, "along the path, in r²SCAN": {"the atom's progress along the jump at each image, Å": [0.0, 0.16, 0.33, 0.49, 0.66, 0.84, 1.01, 1.18, 1.36, 1.54, 1.71, 1.88, 2.05, 2.23, 2.39, 2.56, 2.72], "energy at each image, eV": [0.0, 0.08, 0.27, 0.55, 0.9, 1.3, 1.68, 1.92, 2.01, 1.92, 1.68, 1.3, 0.9, 0.55, 0.27, 0.08, 0.0], "K in each stretch between images, µΩ·cm": [288, 245, 176, 107, 57, 77, 64, 125, 124, 64, 77, 57, 106, 176, 245, 288], "its nearest atoms in r²SCAN, Å": {"at the start": ["1 Ir at 2.66", "2 Ir at 2.67", "4 Ir at 2.68", "4 Ir at 2.69"], "at the top": ["2 Ir at 2.43", "2 Ir at 2.44"]}, "its moment at each image, μB": [0.0, 0.0, 0.0, 0.0, 0.0, 0.0, 0.9, 1.1, 1.1, 1.1, 0.9, 0.0, 0.0, 0.0, 0.0, 0.0, 0.0], "the whole defect's resistivity, µΩ·cm per at.%": {"by our script, with Ziman's formula, along the jump": {"at the start": 5.51, "at the middle image": 6.4}}}, "the states of the atom's d shell": {"our tests": "Our tests above were made without following the states. With that, about 30% more images changed r²SCAN's K by at most 2 µΩ·cm (4%) for Co in Cu, Rh, Ir and W. A state that no start or search reaches would still be missed.", "r²SCAN": {"self-consistent runs": 21, "switches in the path's first half": [{"the atom's progress, Å": 0.98, "made": "across a short stretch, at each of whose ends we found only one state", "largest change in one orbital's filling (or 0.4 of that in the moment, if more)": 0.27, "its share of K, with its mirror image's, µΩ·cm": 4}]}}, "doubts": ["Some of these results are doubtful; see the notes after them."], "series": ["The electrons' wind on dissolved V in conductors for wiring", "The electrons' wind on atoms that jump 2.72 Å into a vacancy of Ir"], "structures, in r²SCAN": {"crystal": {"primitive vectors, Å": [[0.0, 1.9228, 1.9228], [1.9228, 0.0, 1.9228], [1.9228, 1.9228, 0.0]], "atoms, Å": ["Ir 0 0 0"], "supercell, in primitive vectors": [[4, 0, 0], [0, 4, 0], [0, 0, 4]]}, "the jump's two sites, Å": [[0.0, 0.0, 0.0], [0.0, 1.9228, 1.9228]], "the atom and its nearest at the start, from its first site": ["V -0.001 -0.004 -0.003", "Ir 0 -1.884 -1.884", "Ir -0.001 -1.874 1.906", "Ir 0 1.906 -1.873", "Ir -1.902 -1.897 0.002", "Ir -1.902 0.002 -1.897", "Ir 1.902 -1.896 0.003", "Ir 1.902 0.002 -1.896", "Ir -1.902 0.019 1.903", "Ir -1.901 1.903 0.019", "Ir 1.902 0.018 1.904", "Ir 1.902 1.904 0.019", "Ir 0 0.014 3.822", "Ir 0.001 3.822 0.014", "Ir 0 -3.835 0", "Ir 0 -0.001 -3.836", "Ir -3.837 0.002 0.001", "Ir 3.837 0.001 0.002"], "the atom and its nearest at the top, from its first site": ["V 0 0.961 0.961", "Ir 2.013 1.93 -0.006", "Ir -2.013 -0.007 1.929", "Ir 2.014 -0.007 1.93", "Ir -2.014 1.93 -0.007", "Ir -0.001 -1.851 1.884", "Ir 0 1.884 -1.851", "Ir 0 0.039 3.774", "Ir 0.001 3.773 0.039", "Ir -1.912 3.821 1.93", "Ir 1.912 -0.008 -1.898", "Ir 1.912 -1.898 -0.007", "Ir -1.912 -1.899 -0.008", "Ir -1.912 -0.008 -1.898", "Ir 1.912 3.821 1.931", "Ir 1.912 1.93 3.821", "Ir -1.912 1.93 3.82", "Ir 0 3.826 3.826", "Ir 0 -1.904 -1.904"]}, "notes_on_the_results": {"doubts": ["In r²SCAN the atom's d shell abruptly changes its filling, so K is rough. The straight line between two Hamiltonians is an assumption, and these runs can't say whether a real atom has such states. ", "The search found moments, which the wind's runs have, but the path was relaxed without them."]}, "run_times": ["r²SCAN relaxation of the perfect crystal (1 atoms): 4 s on 8 vCPUs (AMD EPYC).", "r²SCAN relaxations and nudged elastic band in the DFT code (63 atoms): 3,104 s on 16 vCPUs (AMD EPYC).", "r²SCAN single points along a jump, with their models in local orbitals, in the DFT code (63 atoms): 4,705 s on 16 vCPUs (Intel Xeon).", "r²SCAN single points along a jump, with their models in local orbitals, in the DFT code (63 atoms): 1,144 s on one H100.", "PBEsol stresses of the perfect crystal, for its volume, in the DFT code (1 atoms): 7 s on 8 vCPUs (AMD EPYC).", "PBEsol single points along a jump, with their models in local orbitals, in the DFT code (63 atoms): 2,234 s on 16 vCPUs (AMD EPYC).", "RPBE stresses of the perfect crystal, for its volume, in the DFT code (1 atoms): 7 s on 8 vCPUs (AMD EPYC).", "RPBE single points along a jump, with their models in local orbitals, in the DFT code (63 atoms): 2,173 s on 16 vCPUs (AMD EPYC).", "r²SCAN residual resistivity in the DFT code (63 atoms): 315 s on 16 vCPUs (AMD EPYC)."]}